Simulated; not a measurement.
{"series": "Guests as interstitials at the coincidence interface of tetragonal MoSi2(110) with O-terminated α-quartz SiO2(0001)", "what_changes": "the guest", "about": "These values are gathered from the members' own records, and the series may have further members that aren't given here. A pair of members is compared in the methods that have both. The methods disagree on it if two put it in opposite orders, each by more than any stated margin, and it's otherwise too close to tell if one is within that margin. Signs are counted likewise. A percentage is null where the mean size is within the margin. Agreement between methods doesn't show that they're right.", "quantities": [{"quantity": "segregation energy, in eV: the guest's lowest form at the interface less its lowest in the bulk, so negative where it's bound", "methods_and_checks": ["r²SCAN relaxations, from a learned potential's search, with the other methods as single points on those structures, scaled to their own lattices. They're at 0 K, with one guest in a small periodic cell. A guest is kept to its named sort of site, in the bulk too, though it may prefer another. In our tests on 6 cases at interfaces, twice the area moved the lowest segregation energy by 0.04 eV on average (8% of the mean size, and at most 0.11 eV), and the change in the work of separation by 0.07 eV on average (8% of the mean size, and at most 0.18 eV). Harder searches on other potentials found a form over 0.05 eV lower, in the bulk or at the interface, in none of 20 random cases, and on the faces in 4 of 20. None of those tests had a compound wire or SiO2. An added guest in a conducting compound has many forms. The perfect crystal's energy, from which a segregation energy counts, is corrected to a cell of 432 sites, by a method's own change there, or else by that of r²SCAN (or RPBE, for RPBE+D4). In MoSi2 and WSi2 a defect's energy can converge slowly with the cell's size. So a weak binding's sign may differ at a lower coverage. Too few measurements could be compared to pass or fail our segregation energies at interfaces. Against the only one, a loosely measured enthalpy at Al's interface with Al₂O₃, r²SCAN bound the guest too weakly, by 57% of the measured size."], "members": [{"member": "H as an interstitial", "r²SCAN": -1.89, "PBEsol": -1.71, "RPBE": -1.68}, {"member": "B as an interstitial", "note": "In PBEsol, at the interface, there's no value. Another form or spin state lies over 0.05 eV below r²SCAN's lowest there, in that method.", "r²SCAN": -2.2, "RPBE": -2.08}, {"member": "C as an interstitial", "r²SCAN": -4.53, "PBEsol": -4.16, "RPBE": -4.12}, {"member": "N as an interstitial", "r²SCAN": -4.51, "PBEsol": -3.96, "RPBE": -3.93}, {"member": "O as an interstitial", "r²SCAN": -5.1, "PBEsol": -4.73, "RPBE": -4.72}, {"member": "F as an interstitial", "r²SCAN": -6.72, "PBEsol": -6.64, "RPBE": -6.46}], "agreement": {"margin": 0.05, "all methods": {"on_each_member's_sign": {"agree": 6, "disagree": 0}, "on_each_pair's_order": {"agree": 14, "disagree": 0, "too_close_to_tell": 1}}, "RPBE against r²SCAN": {"on_each_member's_sign": {"agree": 6, "disagree": 0}, "on_each_pair's_order": {"agree": 14, "disagree": 0, "too_close_to_tell": 1}, "mean_difference": 0.327, "mean_absolute_difference_as_percent_of_the_mean_size": 7.9, "mean_absolute_difference_in_changes_between_members_as_percent_of_their_mean_size": 9.2}, "PBEsol against r²SCAN": {"on_each_member's_sign": {"agree": 5, "disagree": 0}, "on_each_pair's_order": {"agree": 9, "disagree": 0, "too_close_to_tell": 1}, "mean_difference": 0.31, "mean_absolute_difference_as_percent_of_the_mean_size": 6.8, "mean_absolute_difference_in_changes_between_members_as_percent_of_their_mean_size": 11.0}}}, {"quantity": "change in the ideal work of separation, in eV for each guest, when the interface is parted into two free faces, with the guest on the face of the wire", "methods_and_checks": ["r²SCAN relaxations, from a learned potential's search, with the other methods as single points on those structures, scaled to their own lattices. They're at 0 K, with one guest in a small periodic cell. A guest is kept to its named sort of site, in the bulk too, though it may prefer another. In our tests on 6 cases at interfaces, twice the area moved the lowest segregation energy by 0.04 eV on average (8% of the mean size, and at most 0.11 eV), and the change in the work of separation by 0.07 eV on average (8% of the mean size, and at most 0.18 eV). Harder searches on other potentials found a form over 0.05 eV lower, in the bulk or at the interface, in none of 20 random cases, and on the faces in 4 of 20. None of those tests had a compound wire or SiO2. An added guest in a conducting compound has many forms. This sort missed its lab check, of the sign of a guest's effect on adhesion. With the guest in the lowest form that counted on either face, r²SCAN (in some cases r²SCAN+rVV10) had the right sign in 12 of 13 cases where it lowers a measured adhesion, and in 6 of 11 where it raises one (3 of 11 before we found values on oxides' faces unsound, and stopped counting them). With the guest kept on the wire's face those were 9 of 13 and 9 of 11. Most of the measurements are loose, and a bare face can be far more reactive than a real one."], "members": [{"member": "H as an interstitial", "note": "The host's moves on the faces count from a stored cell, which moves by up to 0.2 Å with no guest. In r²SCAN, PBEsol and RPBE, on the faces, the cell without the guest is magnetic, and the guest can change its moments. The clean MoSi2 parts more easily within itself, so this isn't where the joint would break, and its own atoms may also gain by staying on the other face. So its faces are metastable, and the value of a guest that disturbs them is unsure by up to about 2.0 eV. The bare oxygen-rich face is far more reactive than a real one, and the lowest way of pairing its oxygens wasn't searched for.", "r²SCAN": -0.02, "PBEsol": -0.06, "RPBE": -0.09}, {"member": "B as an interstitial", "note": "In PBEsol, at the interface, there's no value. Another form or spin state lies over 0.05 eV below r²SCAN's lowest there, in that method. The host's moves on the faces count from a stored cell, which moves by up to 0.2 Å with no guest. In r²SCAN, PBEsol and RPBE, on the faces, the cell without the guest is magnetic, and the guest can change its moments. The clean MoSi2 parts more easily within itself, so this isn't where the joint would break, and its own atoms may also gain by staying on the other face. So its faces are metastable, and the value of a guest that disturbs them is unsure by up to about 2.0 eV. The bare oxygen-rich face is far more reactive than a real one, and the lowest way of pairing its oxygens wasn't searched for.", "r²SCAN": -0.32, "RPBE": -0.28}, {"member": "C as an interstitial", "note": "The host's moves on the faces count from a stored cell, which moves by up to 0.2 Å with no guest. In r²SCAN, PBEsol and RPBE, on the faces, the cell without the guest is magnetic, and the guest can change its moments. The clean MoSi2 parts more easily within itself, so this isn't where the joint would break, and its own atoms may also gain by staying on the other face. So its faces are metastable, and the value of a guest that disturbs them is unsure by up to about 2.0 eV. The bare oxygen-rich face is far more reactive than a real one, and the lowest way of pairing its oxygens wasn't searched for.", "r²SCAN": -0.04, "PBEsol": -0.09, "RPBE": -0.09}, {"member": "N as an interstitial", "note": "The host's moves on the faces count from a stored cell, which moves by up to 0.2 Å with no guest. In r²SCAN, PBEsol and RPBE, on the faces, the cell without the guest is magnetic, and the guest can change its moments. The clean MoSi2 parts more easily within itself, so this isn't where the joint would break, and its own atoms may also gain by staying on the other face. So its faces are metastable, and the value of a guest that disturbs them is unsure by up to about 2.0 eV. The bare oxygen-rich face is far more reactive than a real one, and the lowest way of pairing its oxygens wasn't searched for.", "r²SCAN": -0.1, "PBEsol": -0.21, "RPBE": -0.19}, {"member": "O as an interstitial", "note": "Relaxed again without the guest, the host of the form on the MoSi2 ends in another form, 0.30 eV below the clean parted cell in r²SCAN. The guest's energies there count from that host. If it takes that form only once the guest has gone, they're too high by as much. The host's moves on the faces count from a stored cell, which moves by up to 0.2 Å with no guest. In r²SCAN, PBEsol and RPBE, on the faces, the cell without the guest is magnetic, and the guest can change its moments. The clean MoSi2 parts more easily within itself, so this isn't where the joint would break, and its own atoms may also gain by staying on the other face. So its faces are metastable, and the value of a guest that disturbs them is unsure by up to about 2.0 eV. The bare oxygen-rich face is far more reactive than a real one, and the lowest way of pairing its oxygens wasn't searched for.", "r²SCAN": 0.35, "PBEsol": 0.26, "RPBE": 0.22}, {"member": "F as an interstitial", "note": "In a form that counts on the faces, the pushed Si atom lies 4.2 Å from the guest. So they're nearly two separate defects, which may gain more by parting further than was allowed. The host's moves on the faces count from a stored cell, which moves by up to 0.2 Å with no guest. In r²SCAN, PBEsol and RPBE, on the faces, the cell without the guest is magnetic, and the guest can change its moments. The clean MoSi2 parts more easily within itself, so this isn't where the joint would break, and its own atoms may also gain by staying on the other face. So its faces are metastable, and the value of a guest that disturbs them is unsure by up to about 2.0 eV. The bare oxygen-rich face is far more reactive than a real one, and the lowest way of pairing its oxygens wasn't searched for.", "r²SCAN": 0.01, "PBEsol": -0.22, "RPBE": -0.34}], "agreement": {"margin": 0.05, "all methods": {"on_each_member's_sign": {"agree": 3, "disagree": 0, "too_close_to_tell": 3}, "on_each_pair's_order": {"agree": 10, "disagree": 2, "too_close_to_tell": 3}}, "RPBE against r²SCAN": {"on_each_member's_sign": {"agree": 3, "disagree": 0, "too_close_to_tell": 3}, "on_each_pair's_order": {"agree": 10, "disagree": 2, "too_close_to_tell": 3}, "mean_difference": -0.108, "mean_absolute_difference_as_percent_of_the_mean_size": 86.9, "mean_absolute_difference_in_changes_between_members_as_percent_of_their_mean_size": 59.7}, "PBEsol against r²SCAN": {"on_each_member's_sign": {"agree": 2, "disagree": 0, "too_close_to_tell": 3}, "on_each_pair's_order": {"agree": 6, "disagree": 0, "too_close_to_tell": 4}, "mean_difference": -0.104, "mean_absolute_difference_as_percent_of_the_mean_size": 100.0, "mean_absolute_difference_in_changes_between_members_as_percent_of_their_mean_size": 46.3}}}]}